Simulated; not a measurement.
{"material": "amorphous In₅₃Zn₄₇ oxide", "family": "amorphous oxide semiconductors", "design": {"base": "Zn", "second": "In", "second_percent": 53, "third": null, "third_percent": 0, "fourth": null, "fourth_percent": 0}, "nominal_atomic_percent": {"In": 23.4, "O": 55.85, "Zn": 20.75}, "method": "The learned potential PET-MAD-S 1.6 cooled 6 melts of about 102 atoms (starting temperature 3000 to 3300 K) at 65 to 650 K/ps, with its pressure corrected to DFT's, to 45% of their starting temperature, and then to 300 K in a few ps. r²SCAN+rVV10 then relaxed each glass's atoms and volume at 0 K. Springs kept the hot anions from pairing. So fast a quench leaves more disorder than a real glass has, and the composition may really crystallise or unmix. VASP then calculated the cells in r²SCAN+rVV10 at one k-point, without spin. A cell counts as relaxed if no force is over 0.15 eV/Å. A learned potential proposes how the ions follow a strain or a field, and directions in which it slides are pinned. That can leave one cell's modulus a fifth too high. The moduli are Voigt's averages, an upper bound. Neighbours are counted within 1.32 times the cation's usual distance to its three nearest anions, and their means are over the cations. The mean bond length averages each kind of bond's median. The formation energy is from the elements' crystals and molecules, whose runs had their own cutoff and k-meshes, with no correction. The electrons' responses are plain r²SCAN's. ε∞ is from our DFT code, by perturbation theory on a 3×3×3 mesh, with the cells as VASP had relaxed them. The ions' part of κ is VASP's, with Born charges from a finite field at one k-point. The spectrum is VASP's, of independent electrons on a 3×3×3 mesh, with the empty bands raised by HSE06's shift. Tauc's line is fitted where α is 30,000 to 200,000 per cm, and no gap is given where it ends well below the cells' lowest transitions. The index is at 633 nm, from our DFT code's ε∞, with that spectrum's dispersion.", "check_against_measurements": {"summary": "Against measurements on dense films and bulk glasses of oxides and oxynitrides, this method's mean error, and its root-mean-square error in a change, were: density 1% low and 5% (45 cases); Young's modulus 18% low and 21% (29 cases); index 1% high and 3% (34 cases); dielectric constant κ 3% low and 37% (76 cases); Tauc gap 13% low and 23% (31 cases, and 1 with no value). Over amorphous materials of all sorts, they were 1% high and 2% for 50 bond lengths, and 1% high and 13% for 53 coordination numbers. No formation energy or thermal conductivity was compared. Those cases had ε∞ from VASP's finite field at one k-point, so the index and κ with our DFT code's ε∞ haven't been compared with measurements.", "properties": {"density": {"bar": "met", "least_change_taken_as_resolved": "12%"}, "Young's modulus": {"bar": "missed, with an error in a change of 21% (23% among films), against a bar of 11% and 64% for predicting no change", "least_change_taken_as_resolved": "26%"}, "refractive index": {"bar": "missed, with an error in a change of 4.1% among films, against a bar of 3.5% and 19% for predicting no change", "least_change_taken_as_resolved": "7%"}, "dielectric constant κ": {"bar": "missed, with an error in a change of 37% (45% among films), against a bar of 15% and 90% for predicting no change", "least_change_taken_as_resolved": "57%"}, "mean bond length": {"bar": "missed, with an error in a change of 2.7% among films, against a bar of 2% and 22% for predicting no change", "least_change_taken_as_resolved": "4%"}, "mean coordination number": {"bar": "missed, with an error in a change of 13% (15% among films), against a bar of 10% and 69% for predicting no change", "least_change_taken_as_resolved": "17%"}}}, "density_g_per_cm3": {"mean": 6.404, "standard_error": 0.038, "cells": 6}, "youngs_modulus_gpa": {"mean": 102.878, "standard_error": 3.517, "cells": 6}, "refractive_index": {"mean": 2.229, "standard_error": 0.01, "cells": 4}, "static_dielectric_constant": {"mean": 15.701, "standard_error": 0.599, "cells": 4}, "mean_coordination": {"mean": 4.926, "standard_error": 0.036, "cells": 6}, "mean_bond_length_angstrom": {"mean": 2.088, "standard_error": 0.002, "cells": 6}, "formation_energy_ev_per_atom": {"mean": -1.672, "standard_error": 0.007, "cells": 6}, "reuss_lower_bound_on_youngs_modulus_gpa": 93.718, "neighbours": {"In": {"O": {"number": 5.465, "median_distance_angstrom": 2.154}}, "O": {"In": {"number": 2.294, "median_distance_angstrom": 2.154}, "Zn": {"number": 1.598, "median_distance_angstrom": 1.994}}, "Zn": {"O": {"number": 4.315, "median_distance_angstrom": 1.994}}}, "notes_on_the_results": {"remarks": ["1 of the 6 melts showed Bragg peaks at first, and ended amorphous only when cooled again, faster.", "HSE06's highest filled and lowest empty levels at Γ, which may be a defect's, lie 2.19, 2.03, 2.12, 1.85 eV apart in the cells. It puts the six levels on each side of the gap 1.16 eV further apart, on average, than r²SCAN does.", "No Tauc gap is given, since the fitted line ends below the cells' lowest transitions.", "The cells' own indices are 2.210, 2.238, 2.215, 2.254, and those cells' mean density is 6.421 g/cm³.", "These cells' mean spectrum absorbs at the index's wavelength (α is about 3,000 cm⁻¹), so that figure is the real part."]}, "run_times": ["melt and quench on the learned potential PET-MAD-S 1.6, 2 runs (102 atoms): 9,605 to 13,929 s each on 4 vCPUs (AMD EPYC).", "r²SCAN response to a field in our DFT code, 4 runs (102 to 104 atoms): 31 to 33 s each on one H100."]}